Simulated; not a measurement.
{"series": "H replaced by Br (3/4 for each (1×1) cell), on H-ended (100) faces of the class: group IV", "what_changes": "the material, and with it the slab's cell and thickness", "about": "These values are gathered from the members' own records, and the series may have further members that aren't given here. A pair of members is compared in the methods that have both. The methods disagree on it if two put it in opposite orders, each by more than any stated margin, and it's otherwise too close to tell if one is within that margin. Signs are counted likewise. A percentage is null where the mean size is within the margin. Agreement between methods doesn't show that they're right.", "quantities": [{"quantity": "the mean energy of H(surface) + HBr(g) → Br(surface) + H₂(g), in eV", "methods_and_checks": ["r²SCAN+rVV10, on the lowest structures that a search on learned potentials and DFT's relaxations found. A mean or a change counts from the starting surface. RPBE, rev-vdW-DF2 and HSE06 are single points on the r²SCAN+rVV10 structures and lattice, and of those only rev-vdW-DF2 has dispersion. The cell keeps the untreated lattice, so a modified layer can be strained. Energies have no zero-point, thermal or spin–orbit terms, and none is a barrier. Against measurements, r²SCAN+rVV10 overbound atoms on metals by a mean 12% of their bonds (28% for halogens), where RPBE erred by 5%, and its shifts of levels were off by 38%. Both missed our marks. No binding energy was checked on a semiconductor."], "members": [{"member": "Ge(100)-(2×1), with one H on each dimer atom, at 4.7 per nm²", "note": "The added atoms lie on the surface, and break none of its back bonds.", "r²SCAN+rVV10": -0.83, "RPBE": -0.61, "rev-vdW-DF2": -0.85, "HSE06": -0.61}, {"member": "Si(100)-(2×1), with one H on each dimer atom, at 5.1 per nm²", "note": "The added atoms lie on the surface, and break none of its back bonds.", "r²SCAN+rVV10": -0.89, "RPBE": -0.61, "rev-vdW-DF2": -0.88, "HSE06": -0.66}, {"member": "Si₀.₅Ge₀.₅(100)-(2×1), with one H on each dimer atom, at 4.9 per nm²", "note": "The added atoms lie on the surface, and break none of its back bonds.", "r²SCAN+rVV10": -0.87, "RPBE": -0.62, "rev-vdW-DF2": -0.87, "HSE06": -0.65}, {"member": "diamond(100)-(2×1), with one H on each dimer atom, at 11.9 per nm²", "note": "Back bonds broken in the cell, besides those of the atoms that were exchanged: 32. Added atoms that lie beneath a neighbour: 0. Atoms other than H, N, O, S and halogens that lie over 1.2 Å from the starting places that they best match: 30 C (up to 3.6 Å; 16 lifted by over 1.5 Å, and at most 3.3). With so many moved, another matching of the atoms could give far fewer broken and new bonds. New bonds among the surface's own atoms: 16 C–C.", "r²SCAN+rVV10": 1.76, "RPBE": 1.89, "rev-vdW-DF2": 1.72, "HSE06": 2.19}], "agreement": {"margin": 0.03, "all methods": {"on_each_member's_sign": {"agree": 4, "disagree": 0}, "on_each_pair's_order": {"agree": 3, "disagree": 0, "too_close_to_tell": 3}}, "RPBE against r²SCAN+rVV10": {"on_each_member's_sign": {"agree": 4, "disagree": 0}, "on_each_pair's_order": {"agree": 3, "disagree": 0, "too_close_to_tell": 3}, "mean_difference": 0.22, "mean_absolute_difference_as_percent_of_the_mean_size": 20.2, "mean_absolute_difference_in_changes_between_members_as_percent_of_their_mean_size": 6.0}, "rev-vdW-DF2 against r²SCAN+rVV10": {"on_each_member's_sign": {"agree": 4, "disagree": 0}, "on_each_pair's_order": {"agree": 3, "disagree": 0, "too_close_to_tell": 3}, "mean_difference": -0.0125, "mean_absolute_difference_as_percent_of_the_mean_size": 1.6, "mean_absolute_difference_in_changes_between_members_as_percent_of_their_mean_size": 2.1}, "HSE06 against r²SCAN+rVV10": {"on_each_member's_sign": {"agree": 4, "disagree": 0}, "on_each_pair's_order": {"agree": 5, "disagree": 0, "too_close_to_tell": 1}, "mean_difference": 0.275, "mean_absolute_difference_as_percent_of_the_mean_size": 25.3, "mean_absolute_difference_in_changes_between_members_as_percent_of_their_mean_size": 8.0}}}, {"quantity": "the rise of the vacuum level over the slab's inside, in eV", "methods_and_checks": [{"for": ["Ge(100)-(2×1), with one H on each dimer atom, at 4.7 per nm²", "Si(100)-(2×1), with one H on each dimer atom, at 5.1 per nm²", "Si₀.₅Ge₀.₅(100)-(2×1), with one H on each dimer atom, at 4.9 per nm²"], "about": "r²SCAN+rVV10, on the lowest structures that a search on learned potentials and DFT's relaxations found. A mean or a change counts from the starting surface. RPBE, rev-vdW-DF2 and HSE06 are single points on the r²SCAN+rVV10 structures and lattice, and of those only rev-vdW-DF2 has dispersion. The cell keeps the untreated lattice, so a modified layer can be strained. Energies have no zero-point, thermal or spin–orbit terms, and none is a barrier. Against measurements, r²SCAN+rVV10 overbound atoms on metals by a mean 12% of their bonds (28% for halogens), where RPBE erred by 5%, and its shifts of levels were off by 38%. Both missed our marks. No binding energy was checked on a semiconductor."}, {"for": ["diamond(100)-(2×1), with one H on each dimer atom, at 11.9 per nm²"], "about": "r²SCAN+rVV10, on the lowest structures that a search on learned potentials and DFT's relaxations found. A mean or a change counts from the starting surface. RPBE, rev-vdW-DF2 and HSE06 are single points on the r²SCAN+rVV10 structures and lattice, and of those only rev-vdW-DF2 has dispersion. The cell keeps the untreated lattice, so a modified layer can be strained. Energies have no zero-point, thermal or spin–orbit terms, and none is a barrier. Against measurements, r²SCAN+rVV10 overbound atoms on metals by a mean 12% of their bonds (28% for halogens), where RPBE erred by 5%, and its shifts of levels were off by 38%. Both missed our marks. No binding energy was checked on a semiconductor. A rebuilt layer's shift of levels depends on the structure that its search ended in, which all the methods share. In 76 such layers a second search moved it by a mean 22% (0.24 eV) in r²SCAN+rVV10, and by up to 2 eV, with a change of sign. It moved 78 plain overlayers' shifts by a mean 4%, and seven of those by 0.05 to 0.5 eV."}], "members": [{"member": "Ge(100)-(2×1), with one H on each dimer atom, at 4.7 per nm²", "r²SCAN+rVV10": 1.12, "RPBE": 1.03, "rev-vdW-DF2": 1.02, "HSE06": 1.17}, {"member": "Si(100)-(2×1), with one H on each dimer atom, at 5.1 per nm²", "r²SCAN+rVV10": 0.75, "RPBE": 0.66, "rev-vdW-DF2": 0.68, "HSE06": 0.81}, {"member": "Si₀.₅Ge₀.₅(100)-(2×1), with one H on each dimer atom, at 4.9 per nm²", "r²SCAN+rVV10": 0.87, "RPBE": 0.79, "rev-vdW-DF2": 0.8, "HSE06": 0.93}, {"member": "diamond(100)-(2×1), with one H on each dimer atom, at 11.9 per nm²", "r²SCAN+rVV10": 2.01, "RPBE": 1.89, "rev-vdW-DF2": 1.81, "HSE06": 2.06}], "agreement": {"margin": 0.03, "all methods": {"on_each_member's_sign": {"agree": 4, "disagree": 0}, "on_each_pair's_order": {"agree": 6, "disagree": 0}}, "RPBE against r²SCAN+rVV10": {"on_each_member's_sign": {"agree": 4, "disagree": 0}, "on_each_pair's_order": {"agree": 6, "disagree": 0}, "mean_difference": -0.095, "mean_absolute_difference_as_percent_of_the_mean_size": 8.0, "mean_absolute_difference_in_changes_between_members_as_percent_of_their_mean_size": 3.0}, "rev-vdW-DF2 against r²SCAN+rVV10": {"on_each_member's_sign": {"agree": 4, "disagree": 0}, "on_each_pair's_order": {"agree": 6, "disagree": 0}, "mean_difference": -0.11, "mean_absolute_difference_as_percent_of_the_mean_size": 9.3, "mean_absolute_difference_in_changes_between_members_as_percent_of_their_mean_size": 10.4}, "HSE06 against r²SCAN+rVV10": {"on_each_member's_sign": {"agree": 4, "disagree": 0}, "on_each_pair's_order": {"agree": 6, "disagree": 0}, "mean_difference": 0.055, "mean_absolute_difference_as_percent_of_the_mean_size": 4.6, "mean_absolute_difference_in_changes_between_members_as_percent_of_their_mean_size": 1.0}}}]}